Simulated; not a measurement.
{"formula": "Cu3Ag", "space_group": "Pmma", "property": "phonon-limited electrical resistivity", "method": {"name": "Harmonic phonons and their coupling to the electrons by linear response in r²SCAN, without spin–orbit coupling, and then the Boltzmann equation, whose result our own script scales to the converged plasma energy", "program": "dft", "known_error": "In our tests it gave 0.35 to 1.6 times the measured resistivities of 37 compounds, and typically 0.85 times."}, "notes": ["Cu and Ag are ordered here on sites with like surroundings, over which a real sample may mix them at random. The resistivity is the ordered model's. Scattering by disorder is left out, and can far outweigh the phonons', so the disordered alloy's may be many times higher.", "The mesh of phonons stands for a supercell 11 Å wide. The electrons' smearing of 0.4 eV, with which the phonons were calculated, can hide a weak charge-density wave. For the sums over the Fermi surface, the phonons and their coupling were interpolated onto a much denser mesh.", "The resistivity that is given without an axis is the inverse of the conductivity's mean over directions, the mean free path is a mean too, and the plasma energy a root mean square.", "In our tests on 20 superconductors, λ in r²SCAN was typically 1.5 times the value inferred from experiment."], "caution": "Some of these results are doubtful; see the notes after them.", "structure": {"cell": {"a": 3.748, "b": 3.706, "c": 7.451}, "sites": [["Cu", "2e", 0.25, 0, 0.1118], ["Cu", "2e", 0.25, 0, 0.642], ["Cu", "2f", 0.25, 0.5, 0.8871], ["Ag", "2f", 0.25, 0.5, 0.3646]], "relaxed_in": "r²SCAN", "starting_structure": "a calculated one from the Open Quantum Materials Database"}, "values": {"resistivity_300K_microohm_cm": 2.3, "resistivity_by_axis_300K_microohm_cm": {"a": 2.3, "b": 2.2, "c": 2.5}, "resistivity_rise_300K_percent_per_K": 0.36, "resistivity_77K_microohm_cm": 0.4, "resistivity_of_8nm_wire_along_best_of_three_axes_300K_microohm_cm": 11, "current_weighted_mean_free_path_300K_nm": 34, "drude_lifetime_300K_fs": 28, "electronic_thermal_conductivity_by_wiedemann_franz_300K_W_per_m_K": 310, "plasma_energy_eV": 8.7, "plasma_energy_by_axis_eV": {"a": 8.7, "b": 8.9, "c": 8.4}, "root_mean_square_fermi_speed_1e6_m_per_s": 1.16, "states_of_both_spins_at_fermi_level_per_eV_per_atom": 0.28, "electron_phonon_coupling_lambda": 0.15, "transport_electron_phonon_coupling": 0.15, "phonon_energy_below_which_half_of_the_transport_coupling_lies_meV": 15, "phonon_energy_below_which_half_of_the_resistivity_at_77K_lies_meV": 13}, "ground_state": {"method": "r²SCAN", "program": "dft", "energy_above_hull_meV_per_atom": 88, "magnetic_order": "none"}, "notes_on_the_results": {"notes": ["In μΩ cm, the resistivity is 1207 times the transport coupling, λ_tr, over the square of the plasma energy in eV, times 0.97 for how fully 300 K excites the phonons, and times 0.97 for the rest: the current favours the states that scatter least, and the bands change within kT of the Fermi level. The rise with temperature and the value at 77 K are by Ziman's formula, which at 77 K lay 10 to 80% above the full Boltzmann equation in our tests.", "The wire is a square one along b, the best of three directions at right angles, whose walls scatter every electron diffusely. Wires in other directions may differ: in our two tests on cubic metals, they gave up to 7% more in NiAl, and about twice as much in ReO₃.", "The mean free path isn't scaled to the converged plasma energy, and its convergence with the mesh for the Fermi surface wasn't checked. With an eighth of the points on the mesh for the Fermi surface, the resistivity comes out within 1%, and the wire's differs by under 1%. The full mesh's density of states is within 3% of the converged one. The phonons' own mesh wasn't refined. At q = (0, 0.5, 0), q = (0, 0.5, 0.5), q = (0.5, 0, 0), q = (0.5, 0, 0.5), q = (0.5, 0.5, 0) and q = (0.5, 0.5, 0.5) in the reciprocal axes of the cell that is given, where a distortion would double the primitive cell, the phonons are merely interpolated, so an instability there could be missed.", "The remaining notes are on the crystal's structure and ground state.", "Another structure of this formula, one from OQMD in space group P4/nmm, lies 31 meV per atom below the crystal."]}, "run_times": {"this_property": ["r²SCAN single point, 2 runs (8 atoms): 7 s (100 k-points) and 26 s (900 k-points) on 4 vCPUs (Intel Xeon).", "r²SCAN relaxation, 2 runs (8 atoms): 12 s (392 k-points, 8 steps) and 20 s (900 k-points, 6 steps) on 16 vCPUs (Intel Xeon).", "r²SCAN DFPT electron–phonon coupling with its ground state, Boltzmann resistivity and Eliashberg equations (8 atoms, 486 k-points, 18-point q-mesh, 9,216-point fine k- and q-mesh): 32 min on 60 vCPUs (Intel Xeon).", "Together these used 32 vCPU-hours."]}}